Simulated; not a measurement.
{"formula": "Rb2ZrF6", "space_group": "P-3m1", "property": "electric field gradients and quadrupole couplings", "method": {"name": "r²SCAN", "program": "dft", "known_error": "In our tests on 74 crystals, 83 quadrupole couplings of various elements lay typically 10% from the measured ones, and within 25% four times in five, though small ones can be far off."}, "notes": ["The gradients are for atoms at rest. Vzz is the tensor's principal value of largest size. A coupling is the size of eQVzz/h, for the isotope's tabulated quadrupole moment Q (Stone, IAEA, INDC(NDS)-0833, 2021).", "The remaining notes are on the crystal's structure and ground state.", "The gap of a halide in r²SCAN is typically 25 to 35% too narrow, by our tests."], "structure": {"cell": {"a": 6.124, "c": 4.766}, "sites": [["Rb", "2d", "1/3", "2/3", 0.3019], ["Zr", "1a", 0, 0, 0], ["F", "6i", 0.1592, 0.8408, 0.7691]], "relaxed_in": "r²SCAN", "starting_structure": "a measured one from the Crystallography Open Database"}, "values": {"sites": {"Rb": {"Vzz_1e21_V_per_m2": -1.61, "asymmetry": 0.0, "Vzz_axis": "along c", "isotope": "87Rb", "quadrupole_coupling_size_MHz": 5.21, "highest_NQR_line_MHz": 2.61}, "Zr": {"Vzz_1e21_V_per_m2": 4.76, "asymmetry": 0.0, "isotope": "91Zr", "quadrupole_coupling_size_MHz": 20.3, "highest_NQR_line_MHz": 6.08}, "F": {"Vzz_1e21_V_per_m2": 1.93, "asymmetry": 0.4}}}, "ground_state": {"method": "r²SCAN", "program": "dft", "energy_above_hull_meV_per_atom": 0, "magnetic_order": "none"}, "run_times": {"this_property": ["r²SCAN single point with electric field gradients (9 atoms, 252 k-points): 7 s on 4 vCPUs (AMD EPYC)."]}}